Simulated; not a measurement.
{"material": "P6₃/mmc CuS(0001) on Pnma Cr₃C₂(001)", "family": "joints between two conductors", "design": {"substrate": "Cr3C2", "film": "CuS", "fit": 1}, "method": "One abrupt interface between two stoichiometric slabs in vacuum, at 0 K, with the film strained to the substrate. Indices are on the axes of each space group's standard setting. Each crystal was relaxed beforehand in r²SCAN+rVV10 in VASP. The learned potential PET-MAD ranked its faces and endings, and with D3 chose the arrangement, and but for magnetic metals and some other magnets set the film's thinning and inner displacements and each slab's far face, which DFT holds as they are. r²SCAN+rVV10 in our DFT code (PAW, 480 eV, dipole correction) relaxed up to 6 Å on each side of the interface, and the same atoms of each slab alone, for up to three pairs of endings. The values are those of the pair with the highest work of separation less the cost of its two cuts, which is the potential's less what the bare slabs gain in DFT.", "check_against_measurements": {"summary": "The works were compared with published values for 30 pairs. The 6 pairs of solid elements, whose values rest on estimated surface energies, were 0.27 J/m² off (root mean square), but the 24 of a metal on a carbide, nitride or boride, mostly measured as liquid drops and then raised by 28% (the median by which the solid metals' calculated surface energies exceed their liquids' measured surface tensions), were 1.3 J/m² too high on average, and their differences hardly beat predicting none (1.15 against 1.26 J/m²). The work functions of 41 faces, nearly all of elements, were 0.31 eV off, and 0.11 eV too low on average. Works between other compounds, and the distance, are unchecked. About a fifth of the library was added after this comparison: most of its magnets, ordered alloys and semimetals, every crystal of over 24 atoms, and those with Pr, Nd or a noble gas.", "properties": {"work of separation": {"bar": "missed, with an error in a change of 1.18 J/m², against a bar of 0.45 and 1.44 for predicting no change", "least_change_taken_as_resolved": "1.45 J/m²"}, "contact potential": {"bar": "missed, with an error in a change of 0.41 eV, against a bar of 0.30 and 0.82 for predicting no change", "least_change_taken_as_resolved": "0.45 eV"}}}, "warnings": ["Cr₃C₂ is taken to have no magnetic order, and so has no spin here, whether or not r²SCAN would give it a moment.", "Nothing tests how far the two crystals would react in time, or whether this interface could be grown. Other faces, endings or oxygen contents can give very different values."], "caution": "Some of these results are doubtful; see the notes after them.", "substrate": {"formula": "Cr3C2", "space_group": "Pnma", "lattice_lengths_A": [5.432, 2.79, 11.383], "face": "(001)", "cells_in_the_ending": 1, "outer_planes_before_relaxing": "Cr, CrC at 0.4 Å, CrC at 1.8 Å, Cr at 2.2 Å", "on_the_relaxed_bare_face": "each element's outermost atom lies at a depth of 0.0 Å for Cr and 0.4 Å for C", "bare_work_function_eV": 4.78}, "film": {"formula": "CuS", "space_group": "P6_3/mmc", "lattice_lengths_A": [3.755, 3.755, 16.253], "face": "(0001)", "cells_in_the_ending": 1, "outer_planes_before_relaxing": "Cu, S at 0.7 Å, S at 2.8 Å", "on_the_relaxed_bare_face": "each element's outermost atom lies at a depth of 0.0 Å for Cu and 0.2 Å for S", "note": "The lattice lengths are the unstrained crystal's, and the bare levels the strained film's.", "bare_work_function_eV": 3.87}, "fit": "6 cells of CuS(0001) on 5 of Cr₃C₂(001), with [11-20] along [120], in 75.8 Å² and 172 atoms; the film is strained by +4.1% and −0.7% in the plane and −0.7% along its normal", "values": {"work_of_separation_J_per_m2": 3.72, "shortest_distance_across_A": 2.19, "contact_potential_eV": -0.91}, "standard_errors": {}, "definitions": {"work_of_separation_J_per_m2": "The energy to part the interface into two relaxed slabs, with the film still strained.", "shortest_distance_across_A": "The shortest distance between an atom of the substrate and one of the film.", "contact_potential_eV": "The film's work function less the substrate's, on the bare faces that join."}, "search": ["the learned potential PET-MAD, with D3's dispersion, relaxed 64 placings of 4 pairs of endings, and has a work of separation of 3.71 J/m² for this one", "Cr₃C₂ ends, before relaxing and in one cell of its face, in Cr, CrC at 0.4 Å, CrC at 1.8 Å, Cr at 2.2 Å", "CuS ends, before relaxing and in one cell of its face, in Cu, S at 0.7 Å, S at 2.8 Å"], "other_endings": ["in the same DFT with CuS ending in CuS, Cu at 2.3 Å, which ranks 1.10 J/m² behind: contact potential +0.93 eV and work of separation 2.63 J/m², with a bare work function of 5.72 eV for CuS and Cu–C nearest across (its joined cell's furthest atom, of Cu, moved 0.90 Å)"], "bonding": "shortest distance across 2.19 Å (S–Cr, the film's atom first); contacts within 1.17 times their covalent radii and 0.7 Å of both atoms' shortest: S–Cr 18.5 per nm² at 2.19–2.42 Å, Cu–Cr 9.2 per nm² at 2.65–2.96 Å", "structure": {"cell_A": [[-5.58, 5.432, 0.0], [-8.369, -5.432, 0.0], [0.0, 0.0, 40.32]], "symbols": "C Cr Cr C Cr Cr C C Cr Cr C Cr Cr C Cr Cr C C Cr Cr C Cr Cr C Cr Cr C C Cr Cr C Cr Cr C Cr Cr C C Cr Cr C Cr Cr C Cr Cr C C Cr Cr C Cr Cr C Cr Cr C C Cr Cr C Cr Cr C Cr Cr C C Cr Cr C Cr Cr C Cr Cr C C Cr Cr C Cr Cr C Cr Cr C C Cr Cr C Cr Cr C Cr Cr C C Cr Cr Cu S Cu S S Cu Cu S Cu S S Cu Cu S Cu S S Cu Cu S Cu S S Cu Cu S Cu S S Cu Cu S Cu S S Cu Cu S Cu S S Cu Cu S Cu S S Cu Cu S Cu S S Cu Cu S Cu S S Cu Cu S Cu S S Cu Cu S Cu S S Cu", "substrate_atoms": 100, "positions_from_the_learned_potential_A": [[-9.07, 3.15, 7.38], [-10.47, 1.8, 7.54], [-4.88, -1.04, 7.92], [-9.07, 0.46, 8.11], [-9.07, 2.8, 9.47], [-10.46, 0.76, 9.69], [-4.88, -1.24, 9.92], [-9.07, 1.32, 11.05], [-3.49, -0.7, 11.27], [-4.88, -2.77, 11.65], [-4.88, -0.54, 12.79], [-9.07, 1.01, 13.07], [-3.5, -1.7, 13.6], [-10.47, 2.2, 13.84], [-4.88, -0.07, 15.11], [-9.1, 2.03, 15.4], [-3.52, -1.41, 15.63], [-10.48, 1.43, 16.62], [-4.92, -1.94, 17.08], [-9.14, 0.1, 17.1], [-6.28, 3.15, 7.38], [-7.68, 1.8, 7.54], [-2.1, -1.04, 7.92], [-6.28, 0.46, 8.11], [-6.28, 2.8, 9.47], [-7.67, 0.76, 9.69], [-2.09, -1.24, 9.92], [-6.28, 1.32, 11.05], [-6.28, 4.73, 11.27], [-7.67, 2.66, 11.65], [-2.09, -0.55, 12.79], [-6.27, 1.01, 13.07], [-6.27, 3.75, 13.62], [-7.67, 2.18, 13.85], [-2.13, -0.1, 15.03], [-6.29, 2.03, 15.41], [-6.26, 4.03, 15.72], [-7.71, 1.36, 16.6], [-7.75, 3.43, 16.88], [-6.28, 0.26, 17.33], [-3.49, 3.15, 7.38], [-4.89, 1.8, 7.54], [-4.88, 4.4, 7.92], [-3.49, 0.46, 8.11], [-3.49, 2.8, 9.47], [-4.89, 0.76, 9.69], [-4.88, 4.19, 9.92], [-3.49, 1.32, 11.05], [-11.86, -0.7, 11.27], [-4.88, 2.66, 11.65], [-13.25, -0.54, 12.8], [-3.49, 1.01, 13.08], [-11.86, -1.67, 13.64], [-4.89, 2.2, 13.84], [-13.23, -0.07, 15.06], [-3.5, 2.03, 15.38], [-11.84, -1.42, 15.82], [-4.86, 1.36, 16.59], [-4.9, 3.39, 17.02], [-3.41, 0.17, 17.26], [-9.07, -2.28, 7.38], [-2.1, 1.8, 7.54], [-10.46, -1.04, 7.92], [-0.7, 0.46, 8.11], [-9.07, -2.63, 9.47], [-2.1, 0.76, 9.69], [-10.46, -1.24, 9.92], [-9.07, -4.11, 11.05], [-9.07, -0.7, 11.27], [-10.46, -2.77, 11.65], [-10.46, -0.53, 12.8], [-9.06, -4.42, 13.08], [-9.07, -1.66, 13.63], [-10.46, -3.22, 13.82], [-10.47, -0.08, 15.04], [-9.02, -3.36, 15.4], [-9.09, -1.39, 15.73], [-2.07, 1.33, 16.45], [-10.48, -2.1, 17.11], [-0.66, 0.15, 17.12], [-6.28, -2.28, 7.38], [-7.68, -3.63, 7.54], [-7.67, -1.04, 7.92], [-11.86, 0.46, 8.11], [-6.28, -2.63, 9.47], [-7.67, -4.67, 9.69], [-7.67, -1.24, 9.92], [-11.86, 1.32, 11.05], [-6.28, -0.7, 11.27], [-7.67, -2.77, 11.65], [-7.67, -0.54, 12.79], [-11.86, 1.01, 13.07], [-6.27, -1.68, 13.61], [-7.67, -3.23, 13.83], [-7.64, -0.05, 15.05], [-6.26, -3.4, 15.41], [-6.28, -1.4, 15.66], [-7.65, -4.03, 16.6], [-7.59, -2.0, 16.94], [-11.84, 0.13, 17.24], [-10.19, -2.98, 32.94], [-8.07, -3.59, 32.94], [-8.06, -3.59, 30.67], [-8.72, -1.48, 29.95], [-8.73, -1.48, 27.85], [-10.32, -2.99, 27.18], [-8.17, -3.61, 24.87], [-10.29, -3.0, 24.87], [-10.18, -2.89, 22.4], [-8.56, -1.45, 21.71], [-6.45, -2.44, 18.83], [-11.74, 0.95, 19.76], [-5.54, 1.55, 32.94], [-3.42, 0.94, 32.94], [-3.41, 0.94, 30.67], [-4.07, 3.04, 29.95], [-4.08, 3.05, 27.85], [-5.67, 1.53, 27.18], [-3.52, 0.92, 24.87], [-5.64, 1.53, 24.87], [-5.52, 1.53, 22.54], [-3.99, 3.08, 21.94], [-2.8, 1.81, 18.79], [-1.19, 0.58, 19.71], [-9.26, 0.65, 32.94], [-7.14, 0.03, 32.94], [-7.13, 0.03, 30.67], [-7.79, 2.14, 29.95], [-7.8, 2.14, 27.85], [-9.39, 0.63, 27.18], [-7.24, 0.01, 24.87], [-9.36, 0.63, 24.87], [-9.33, 0.56, 22.44], [-7.73, 2.14, 22.17], [-6.19, 1.35, 19.22], [-5.33, -0.64, 19.71], [-12.98, -0.26, 32.94], [-10.86, -0.87, 32.94], [-10.85, -0.87, 30.67], [-11.51, 1.23, 29.95], [-11.52, 1.24, 27.85], [-13.11, -0.28, 27.18], [-10.96, -0.89, 24.87], [-13.08, -0.28, 24.87], [-13.06, -0.26, 22.5], [-11.45, 1.23, 21.91], [-10.27, -0.59, 18.87], [-8.23, -1.24, 19.48], [-2.75, -1.16, 32.94], [-6.21, 3.65, 32.94], [-6.2, 3.65, 30.67], [-1.28, 0.33, 29.95], [-1.29, 0.33, 27.85], [-2.88, -1.18, 27.18], [-6.31, 3.64, 24.87], [-2.85, -1.18, 24.87], [-2.79, -1.14, 22.47], [-1.22, 0.39, 21.89], [-5.05, 4.82, 18.86], [-4.54, 2.79, 19.82], [-6.47, -2.07, 32.94], [-4.35, -2.68, 32.94], [-4.34, -2.68, 30.67], [-5.0, -0.58, 29.95], [-5.01, -0.57, 27.85], [-6.6, -2.09, 27.18], [-4.45, -2.7, 24.87], [-6.57, -2.09, 24.87], [-6.51, -2.09, 22.49], [-4.92, -0.58, 21.89], [-3.34, -1.57, 18.74], [-7.8, 2.59, 20.08]], "relaxed_positions_A": [[-9.07, 3.15, 7.38], [-10.47, 1.8, 7.54], [-4.88, -1.04, 7.92], [-9.07, 0.46, 8.11], [-9.07, 2.8, 9.47], [-10.46, 0.76, 9.69], [-4.88, -1.24, 9.92], [-9.07, 1.32, 11.05], [-3.49, -0.7, 11.27], [-4.88, -2.77, 11.65], [-4.88, -0.53, 12.79], [-9.07, 1.02, 13.07], [-3.5, -1.68, 13.62], [-10.46, 2.21, 13.84], [-4.88, -0.09, 15.12], [-9.09, 2.04, 15.4], [-3.51, -1.42, 15.67], [-10.47, 1.37, 16.59], [-4.94, -2.01, 17.09], [-9.1, 0.11, 17.13], [-6.28, 3.15, 7.38], [-7.68, 1.8, 7.54], [-2.1, -1.04, 7.92], [-6.28, 0.46, 8.11], [-6.28, 2.8, 9.47], [-7.67, 0.76, 9.69], [-2.09, -1.24, 9.92], [-6.28, 1.32, 11.05], [-6.28, 4.73, 11.27], [-7.67, 2.66, 11.65], [-2.1, -0.53, 12.8], [-6.27, 1.02, 13.06], [-6.28, 3.75, 13.63], [-7.67, 2.19, 13.86], [-2.11, -0.11, 15.05], [-6.27, 2.04, 15.4], [-6.26, 4.03, 15.72], [-7.7, 1.33, 16.57], [-7.72, 3.4, 16.91], [-6.27, 0.24, 17.29], [-3.49, 3.15, 7.38], [-4.89, 1.8, 7.54], [-4.88, 4.4, 7.92], [-3.49, 0.46, 8.11], [-3.49, 2.8, 9.47], [-4.89, 0.76, 9.69], [-4.88, 4.19, 9.92], [-3.49, 1.32, 11.05], [-11.86, -0.7, 11.27], [-4.88, 2.66, 11.65], [-13.25, -0.54, 12.79], [-3.48, 1.02, 13.06], [-11.85, -1.67, 13.64], [-4.88, 2.21, 13.86], [-13.24, -0.1, 15.05], [-3.5, 2.02, 15.37], [-11.85, -1.44, 15.78], [-4.85, 1.34, 16.6], [-4.9, 3.4, 17.01], [-3.41, 0.13, 17.23], [-9.07, -2.28, 7.38], [-2.1, 1.8, 7.54], [-10.46, -1.04, 7.92], [-0.7, 0.46, 8.11], [-9.07, -2.63, 9.47], [-2.1, 0.76, 9.69], [-10.46, -1.24, 9.92], [-9.07, -4.11, 11.05], [-9.07, -0.7, 11.27], [-10.46, -2.77, 11.65], [-10.46, -0.53, 12.79], [-9.07, -4.4, 13.08], [-9.07, -1.66, 13.63], [-10.46, -3.21, 13.85], [-10.46, -0.11, 15.08], [-9.04, -3.37, 15.39], [-9.09, -1.4, 15.73], [-2.07, 1.34, 16.5], [-10.48, -2.09, 17.1], [-0.66, 0.17, 17.13], [-6.28, -2.28, 7.38], [-7.68, -3.63, 7.54], [-7.67, -1.04, 7.92], [-11.86, 0.46, 8.11], [-6.28, -2.63, 9.47], [-7.67, -4.67, 9.69], [-7.67, -1.24, 9.92], [-11.86, 1.32, 11.05], [-6.28, -0.7, 11.27], [-7.67, -2.77, 11.65], [-7.67, -0.53, 12.79], [-11.85, 1.02, 13.06], [-6.27, -1.68, 13.62], [-7.67, -3.22, 13.83], [-7.63, -0.08, 15.06], [-6.26, -3.4, 15.39], [-6.28, -1.41, 15.68], [-7.65, -4.06, 16.55], [-7.61, -2.04, 16.96], [-11.86, 0.16, 17.27], [-10.32, -3.06, 33.03], [-8.2, -3.67, 33.03], [-8.2, -3.67, 30.76], [-8.86, -1.57, 30.04], [-8.87, -1.56, 27.94], [-10.45, -3.08, 27.27], [-8.31, -3.69, 24.95], [-10.43, -3.08, 24.95], [-10.29, -2.98, 22.33], [-8.62, -1.55, 21.72], [-6.47, -2.58, 18.84], [-11.79, 0.82, 19.84], [-5.67, 1.47, 33.03], [-3.55, 0.85, 33.03], [-3.55, 0.85, 30.76], [-4.21, 2.96, 30.04], [-4.22, 2.96, 27.94], [-5.8, 1.45, 27.27], [-3.66, 0.84, 24.95], [-5.78, 1.45, 24.95], [-5.61, 1.38, 22.58], [-4.11, 3.0, 22.0], [-2.88, 1.85, 18.78], [-1.34, 0.5, 19.67], [-9.39, 0.56, 33.03], [-7.27, -0.05, 33.03], [-7.27, -0.05, 30.76], [-7.93, 2.05, 30.04], [-7.94, 2.06, 27.94], [-9.52, 0.54, 27.27], [-7.38, -0.07, 24.95], [-9.5, 0.54, 24.95], [-9.39, 0.45, 22.44], [-7.81, 2.03, 22.27], [-6.25, 1.27, 19.23], [-5.31, -0.71, 19.64], [-13.11, -0.34, 33.03], [-10.99, -0.96, 33.03], [-10.99, -0.96, 30.76], [-11.65, 1.15, 30.04], [-11.66, 1.15, 27.94], [-13.24, -0.36, 27.27], [-11.1, -0.98, 24.95], [-13.22, -0.36, 24.95], [-13.16, -0.33, 22.56], [-11.52, 1.13, 21.99], [-10.25, -0.6, 18.89], [-8.23, -1.33, 19.5], [-2.88, -1.25, 33.03], [-6.34, 3.57, 33.03], [-6.34, 3.57, 30.76], [-1.42, 0.24, 30.04], [-1.43, 0.25, 27.94], [-3.01, -1.27, 27.27], [-6.45, 3.55, 24.95], [-2.99, -1.27, 24.95], [-2.87, -1.23, 22.44], [-1.31, 0.31, 21.87], [-5.09, 4.79, 18.9], [-4.64, 2.74, 19.88], [-6.6, -2.15, 33.03], [-4.48, -2.77, 33.03], [-4.48, -2.77, 30.76], [-5.14, -0.66, 30.04], [-5.15, -0.66, 27.94], [-6.73, -2.17, 27.27], [-4.59, -2.79, 24.95], [-6.71, -2.17, 24.95], [-6.58, -2.19, 22.53], [-5.0, -0.69, 21.87], [-3.31, -1.62, 18.78], [-7.82, 2.53, 20.18]], "largest_force_eV_per_A": 0.078}, "notes_on_the_results": {"warnings": ["The joined cell has rearranged, moving an atom of Cu in CuS by 2.8 Å, and another search could end elsewhere.", "The crystals have begun to react or mix, and the values include that. These atoms have lost at least half of their shortest bonds to their own crystal, and are bonded to the other: 2 S of CuS (from S to Cr) and 1 S of CuS (from Cu to Cr)."]}, "run_times": ["structure search with the learned potential PET-MAD and D3 (172 atoms): 369 s on 16 vCPUs (Intel Xeon).", "r²SCAN+rVV10 relaxation of a slab in our DFT code, 5 runs (72 to 172 atoms): 43 to 561 s each on 16 vCPUs (AMD EPYC).", "r²SCAN+rVV10 single point of a slab in our DFT code, 5 runs (72 to 172 atoms): 66 to 567 s each on 16 vCPUs (AMD EPYC, Intel Xeon)."]}